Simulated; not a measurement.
{"formula": "RhS2O6F2", "space_group": "P-1", "property": "relaxed structure and formation energy", "method": {"name": "r²SCAN+rVV10", "program": "dft", "known_error": "On layered crystals in our tests, it missed measured formation enthalpies by 0.08 eV per atom and volumes by 1.9% on average. Its competing phases and elements may have used any of our builds. Put on one zero, their energies agreed within 0.13 meV per atom in nine of ten, but about one magnetic run in fifty ended in another state."}, "notes": ["A learned potential took the relaxation's first steps, and DFT finished it. No distortion of lower symmetry was looked for, except any that an order of spins or orbitals brings, so the crystal may be unstable against one.", "The hull is built from a list of measured and predicted phases of these elements, in the same method. Most of those were relaxed by a learned potential and then loosely by DFT, which in a few left the potential's cell as it was.", "In our tests the cohesive energies of 22 transition metals missed by 0.4 eV per atom on average, and a compound carries its elements' errors in proportion.", "A label such as O1 counts that element's sites, in the structure's order.", "The formation energy is relative to fcc Rh, orthorhombic S₈, O₂ molecules and F₂ molecules.", "Our list of phases has no other structure of this formula, so none was compared.", "Its gap is called direct or indirect in the zone of the magnetic cell, which is twice as large as the crystal's primitive cell and folds its bands.", "Without a U, the gap in r²SCAN+rVV10 of a compound with moments on an open d shell can be several times too narrow.", "The calculation leaves out spin–orbit coupling, which is strong on Rh, and can change or remove the moments, and with them the order and any gap.", "r²SCAN+rVV10 can choose the wrong magnetic order, or give one to a crystal that really has none."], "caution": "Some of these results are doubtful; see the notes after them.", "structure": {"cell": {"a": 4.813, "b": 4.977, "c": 6.914, "alpha": 92.56, "beta": 90.91, "gamma": 118.11}, "sites": [["Rh", "1a", 0, 0, 0], ["S", "2i", 0.3414, 0.6764, 0.7635], ["O", "2i", 0.0557, 0.6893, 0.8179], ["O", "2i", 0.34, 0.3943, 0.7989], ["O", "2i", 0.3688, 0.0438, 0.1801], ["F", "2i", 0.3284, 0.6851, 0.5387]], "relaxed_in": "r²SCAN+rVV10", "before_relaxation": {"source": "a calculated one from the Alexandria database", "space_group": "P-3", "cell": {"a": 5.083, "c": 7.268}, "sites": [["Rh", "1a", 0, 0, 0], ["S", "2d", "1/3", "2/3", 0.2221], ["O", "6g", 0.0649, 0.3765, 0.1762], ["F", "2d", "1/3", "2/3", 0.4406]]}}, "values": {"formation_energy_eV_per_atom": -1.37, "energy_above_hull_meV_per_atom": 46, "cohesive_energy_eV_per_atom": 4.17, "band_gap_eV": 1.57, "gap_is_direct": false, "least_direct_gap_eV": 1.64, "density_g_per_cm3": 3.43, "volume_Å3_per_atom": 13.26, "magnetic_order": "antiferromagnetic", "kind_of_order_is_decided_in_this_method": false, "net_moment_μB_per_formula_unit": 0.0, "dimensions_of_bonding": 2, "is_polar": false, "nearest_neighbours_Å": {"S–O": 1.43, "S–F": 1.56, "Rh–O": 2.07}, "neighbours": {"Rh": "6 O (4 at 2.07 and 2 at 2.40 Å) [RhO₆ octahedron, uneven bonds, angles 87 to 93°]", "S": "3 O (1 at 1.43 and 2 at 1.46 Å) and 1 F at 1.56 Å", "O1": "1 S at 1.46 Å and 1 Rh at 2.07 Å (S–O–Rh 130°)", "O2": "1 S at 1.43 Å and 1 Rh at 2.40 Å (S–O–Rh 128°)", "O3": "1 S at 1.46 Å and 1 Rh at 2.07 Å (S–O–Rh 127°)", "F": "1 S at 1.56 Å"}, "lowest_mixture_of_other_formulas": [{"formula": "SO2F2", "space_group": "P4_12_12", "share_of_atoms": 0.341, "formation_energy_eV_per_atom": -1.669, "structure_is_from": "the Materials Project"}, {"formula": "Rh2(SO4)3", "space_group": "R-3", "share_of_atoms": 0.322, "formation_energy_eV_per_atom": -1.236, "structure_is_from": "OQMD"}, {"formula": "Rh(SO4)F", "space_group": "P-1", "share_of_atoms": 0.318, "formation_energy_eV_per_atom": -1.373, "structure_is_from": "OQMD"}, {"formula": "Rh2S3", "space_group": "Pbcn", "share_of_atoms": 0.019, "formation_energy_eV_per_atom": -0.647, "structure_is_from": "the Materials Project"}], "energy_above_that_mixture_meV_per_atom": 46}, "notes_on_the_results": {"notes": ["The crystal's relaxation began in space group P-3 with 11 atoms in the primitive cell, and didn't keep that symmetry.", "Through its 6 O, Rh shares corners with 6 S. Through its 3 O and 1 F, S shares corners with 3 Rh.", "The strongest bonds, judged by their lengths, form layers, and the shortest contact between those is F–F at 2.84 Å.", "The magnetic order is undecided, since the lowest states are too close to rank with confidence."]}, "run_times": {"relaxation_and_ground_state": ["The learned potential PET-MAD, first guess at the structure, which DFT may not use (11 atoms): 17 s on 4 vCPUs (AMD EPYC).", "r²SCAN+rVV10 single point, 3 runs (11 atoms): from 8 s (81 k-points, spin-polarised) to 11 s (150 k-points, spin-polarised, light settings) on 4 vCPUs (AMD EPYC), summing to 30 s.", "r²SCAN+rVV10 single point, 8 runs (spin-polarised): from 7 s (11 atoms, 192 k-points, light settings) to 28 s (22 atoms, 96 k-points, light settings) on 16 vCPUs (AMD EPYC), summing to 2.0 min.", "r²SCAN+rVV10 relaxation, 5 runs (spin-polarised): from 15 s (11 atoms, 288 k-points, 7 steps) to 49 s (22 atoms, 72 k-points, 18 steps) on 16 vCPUs (AMD EPYC), summing to 2.3 min.", "r²SCAN+rVV10 relaxation (22 atoms, 144 k-points, spin-polarised, 2 steps): 33 s on 16 vCPUs (AMD EPYC).", "r²SCAN+rVV10 single point with band energies, 2 runs (22 atoms, 144 k-points, spin-polarised): 26 s (bands at 125 k-points) and 35 s (bands at 38 k-points) on 16 vCPUs (AMD EPYC).", "Together these used 97 vCPU-minutes."]}}